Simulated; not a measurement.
{"formula": "Mg2Cu", "space_group": "Fddd", "property": "relaxed structure and ground state", "method": {"name": "LDA", "program": "dft", "in_general": "The crystal is relaxed with density functional theory in a plane-wave PAW code, using LDA, the local density approximation, with spin. DFT starts from a learned potential's guess (PET-MAD or PET-OMat) where that lies near the starting structure, and from the starting structure too where the guess goes far. A few collinear magnetic orders are tried wherever a moment survives, and the relaxation keeps the starting symmetry unless such an order lowers it. All this is at 0 K, for perfectly ordered crystals, without zero-point energy, spin–orbit coupling, a Hubbard U or long-range dispersion forces.", "caveats": ["Its PAW files were made for PBE, and in tests two programs' LDA formation energies typically differed by 0.01 eV per atom, and by 0.02 in oxides."]}, "values": {"volume_Å3_per_atom": 16.84, "density_g_per_cm3": 3.69, "formation_energy_eV_per_atom": -0.107, "band_gap_eV": 0.0, "magnetic_order": "none"}, "structure": {"origin_choice": 2, "cell": {"a": 5.141, "b": 8.797, "c": 17.876}, "sites": [["Mg", "16f", 0.125, 0.2907, 0.125], ["Mg", "16g", 0.125, 0.125, 0.541], ["Cu", "16g", 0.125, 0.125, 0.2516]], "relaxed_in": "LDA", "starting_structure": "a measured one from the Crystallography Open Database", "before_relaxation": {"space_group": "Fddd", "origin_choice": 2, "cell": {"a": 5.284, "b": 9.07, "c": 18.25}, "sites": [["Mg", "16f", 0.125, 0.286, 0.125], ["Mg", "16g", 0.125, 0.125, 0.536], ["Cu", "16g", 0.125, 0.125, 0.253]]}}, "measured": ["Measured at an unlisted temperature: a = 5.284 Å, b = 9.070 Å and c = 18.250 Å (Zeitschrift für Metallkunde 42, 321, 1951; COD 1525235). The relaxed volume is 7.6% smaller. In the measured cell, the relaxed fractional coordinates put every atom within 0.10 Å of its measured place."], "notes_on_the_results": {"notes": ["Relaxed Mg₂Cu: space group Fddd, 12 atoms in the primitive cell, 16.84 Å³ per atom, 3.69 g/cm³", "Neighbours: Mg1 has 4 Cu (2 at 2.66 and 2 at 2.69 Å) and 11 Mg at 2.92 to 3.32 Å. Mg2 has 4 Cu (2 at 2.64 and 2 at 2.68 Å) and 11 Mg at 2.94 to 3.32 Å. Cu has 2 Cu at 2.55 Å and 8 Mg at 2.64 to 2.69 Å.", "Formation energy: −0.107 eV per atom, from hcp Mg (space group P6_3/mmc) and fcc Cu (space group Fm-3m).", "Magnetism: no moments. No lower state came from starting with parallel spins.", "Band gap (LDA): none, so it is a metal. Its electrons could fill whole bands, but these overlap the next by at least 1.53 eV. The density of states at the Fermi level, averaged over about 0.1 eV, is 0.30 per eV per atom."]}, "run_times": {"this_calculation": ["LDA single point, 5 runs (12 atoms): from 8 s (189 k-points, light settings) to 38 s (448 k-points) on 4 vCPUs, summing to 1.9 min.", "LDA relaxation, 2 runs (12 atoms, 5 steps): 6 s (240 k-points) and 27 s (448 k-points) on 16 vCPUs.", "LDA single point with band energies (12 atoms, 256 k-points, bands at 192 k-points): 18 s on 16 vCPUs (Intel Xeon).", "Together these used 21 vCPU-minutes."]}}